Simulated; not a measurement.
{"material": "amorphous SiO₂/largely crystalline HfO₂ with an oxide layer of 75% Ce and 25% Al", "family": "dipole layers between amorphous silica and largely crystalline hafnia", "design": {"dopant": "Al", "codopant": "Ce", "share": 75}, "added_cations_1e14_per_cm2": {"Al": 1.81, "Ce": 5.44}, "method": "Learned potentials made this structure. NEP89 quenched the two films, and PET-MAD relaxed them, and then, with every mass set to 25 u, melted the middle of the stack at 5000 K, held it at 3200 K for 4.5 ps, cooled it to 1400 K in 9 ps and then to 100 K, and relaxed it. r²SCAN at 500 eV (PAW, Γ point, dipole correction) then relaxed it for up to 12 steps, towards 0.12 eV/Å. Atoms tagged 0 stayed where the potentials put them, and those tagged 2 moved as one body. The undoped stacks' and crystalline oxides' values were calculated beforehand in the DFT code, with the same PAW files. A threshold shift is the vacuum step of a blank, which is the same stack with a layer of HfO₂, less this stack's.", "check_against_measurements": "This method missed its check: for six elements, differences between mean shifts were 0.32 V off, where 0.25 was allowed and predicting no change gives 0.44. That supports a large change's direction, and not its size. The other quantities are unchecked. Measured with Al alone, in other stacks: +40 mV for each 10¹⁴/cm² (Suarez-Segovia et al., IEEE Electron Device Letters), and +0.12 V for 0.56 nm of its oxide (Zheng et al., IEEE Transactions on Electron Devices, 2022). No measured shift was compared for Ce.", "limits": "There is no silicon channel, gate metal or fixed charge, and the layer was put at the interface by hand. The potentials have no explicit long-range electrostatics. PET-MAD's energies favour large dipoles more than r²SCAN's do, so it probably exaggerates differences between layers. The slab's free faces can set its gap. The melt's height is fixed by an assumed volume for each oxide, which the added thickness mostly repeats.", "note": "This is one small glass. Its step scatters from glass to glass by 0.6 to 1.2 V, depending on the layer, so only the mean of many is a prediction. A state's shares are as the DFT code divides it among the atoms, and another division would give other shares.", "zero_of_the_shifts": "The blank only adds HfO₂ to HfO₂, which should shift nothing, yet its vacuum step lies 0.26 ± 0.05 V from that of the stack with no layer, for an unknown cause. So the zero of these shifts is unsure by about that much, and those from the blank were mostly more negative than the measured ones.", "threshold_shift_of_all_cells_V": {"mean": -0.369, "standard_error": 0.062, "cells": 121, "mean_from_the_stack_with_no_layer": -0.102}, "r2SCAN": {"vacuum_step_hafnia_less_silica_eV": 0.222, "slab_gap_eV": 0.385, "highest_filled_state_shares": {"O": 0.95, "Si": 0.0, "Hf": 0.04, "Al": 0.0, "Ce": 0.0}, "lowest_empty_state_shares": {"O": 0.04, "Si": 0.0, "Hf": 0.0, "Al": 0.0, "Ce": 0.96}, "threshold_shift_V": -1.277, "largest_force_left_eV_per_angstrom": 0.102, "dopants": {"Al": {"effective_coordination_number": 4.41, "oxygen_bond_angstrom": 1.826, "share_of_its_oxygens_on_Si": 0.0, "share_of_its_oxygens_on_Hf": 1.0}, "Ce": {"effective_coordination_number": 4.56, "oxygen_bond_angstrom": 2.194, "share_of_its_oxygens_on_Si": 0.2, "share_of_its_oxygens_on_Hf": 0.76}}, "Si_O_Si_bridges": 45, "oxygens_on_one_Si": 6, "O_O_bonds": 0}, "structure_from_the_learned_potentials": {"cell_angstrom": [10.5, 10.5, 29.0], "elements": "O Si O O O Si Si Si Si O O Si O O Si O O Si O O O Si O O O O O Si Si Si O O O O O Si O Si O Si O O O Si Si O O O Si Si O O Si O Si O O O O O O Si O O Si O O O O O O Si Hf O O Hf O Hf O Hf O O Hf O Hf O O O O O Hf Hf Hf O O Hf O O O Hf O Hf O Hf O O O O Hf Hf Hf Hf O Hf O O O Hf O O O O O Hf O Hf O O O O Hf O O O O Hf O O O O O Hf O O O Al O O Ce O O Ce O Ce Ce Ce O O O O O O O Al O O Ce", "tags": "00010110100001111010110111100011010001011100000110011110100001100101011122221121112222111111222122112222111122111222211221212211111221112122221111111111111111111111111", "positions_angstrom": [[9.705, 2.914, 5.143], [5.353, 4.503, 6.554], [2.316, 9.972, 5.668], [6.158, 3.529, 10.419], [0.91, 6.389, 7.484], [9.174, 6.231, 11.953], [4.491, 1.24, 13.368], [0.956, 6.766, 5.884], [2.901, 7.414, 11.077], [6.154, 0.969, 7.749], [7.594, 1.298, 5.581], [10.492, 2.656, 8.293], [0.578, 3.699, 7.198], [7.049, 8.502, 9.889], [4.886, 2.611, 10.83], [1.766, 7.32, 9.905], [2.088, 10.272, 10.22], [9.18, 1.547, 5.92], [5.208, 10.121, 9.973], [6.654, 5.392, 6.175], [2.579, 6.729, 14.245], [2.181, 10.139, 11.846], [1.204, 1.643, 8.671], [0.707, 10.437, 12.523], [9.049, 6.781, 10.39], [5.387, 1.741, 12.084], [9.041, 4.553, 11.872], [7.882, 5.614, 7.18], [3.874, 9.891, 6.204], [2.011, 6.292, 8.669], [10.498, 6.521, 12.812], [6.516, 6.078, 9.94], [5.508, 2.968, 6.037], [4.356, 7.69, 10.43], [10.183, 0.298, 5.57], [0.75, 9.684, 6.133], [4.953, 0.424, 5.502], [7.718, 7.108, 9.495], [9.308, 1.839, 7.518], [2.394, 4.496, 10.935], [10.05, 0.006, 10.14], [3.632, 3.536, 11.324], [0.666, 5.363, 5.061], [6.073, 1.426, 6.184], [3.725, 6.947, 6.367], [9.153, 5.271, 6.335], [5.13, 4.514, 8.175], [2.183, 4.823, 9.358], [10.018, 3.407, 11.244], [10.303, 4.247, 5.877], [4.221, 5.457, 5.909], [9.903, 3.34, 9.628], [0.89, 0.095, 9.152], [8.695, 10.039, 12.657], [6.326, 4.625, 9.274], [3.804, 10.355, 7.769], [9.647, 1.963, 11.874], [2.442, 7.147, 5.431], [4.506, 8.368, 6.13], [0.769, 9.697, 7.766], [0.193, 8.203, 5.667], [5.609, 8.715, 10.611], [5.83, 8.779, 12.195], [7.91, 7.113, 7.83], [4.909, 0.551, 8.718], [2.555, 8.585, 12.126], [7.689, 4.542, 8.401], [4.369, 1.881, 9.483], [3.37, 6.848, 7.963], [1.067, 3.837, 11.566], [7.886, 6.733, 12.807], [9.766, 0.325, 11.752], [0.912, 6.614, 23.5], [0.904, 2.611, 21.932], [0.912, 5.137, 22.116], [4.41, 1.36, 23.512], [9.739, 3.933, 20.282], [5.815, 6.779, 16.911], [2.662, 5.463, 23.932], [0.932, 2.966, 19.744], [8.807, 9.99, 16.247], [8.068, 10.247, 18.836], [6.16, 4.023, 22.406], [6.162, 0.211, 23.939], [0.908, 1.356, 23.512], [7.908, 10.39, 22.118], [3.16, 0.666, 12.573], [10.373, 1.294, 19.031], [9.236, 3.286, 17.611], [9.632, 7.616, 18.083], [0.271, 3.569, 16.324], [4.229, 2.562, 19.846], [7.911, 6.612, 23.503], [4.407, 7.86, 21.925], [0.91, 10.392, 22.111], [8.176, 8.205, 19.616], [2.659, 2.653, 23.887], [7.905, 2.613, 21.927], [2.356, 9.915, 15.252], [0.734, 6.35, 14.764], [6.163, 7.903, 23.88], [7.91, 1.361, 23.511], [4.411, 10.388, 22.124], [2.66, 4.021, 22.411], [7.137, 8.194, 17.708], [7.689, 7.212, 15.472], [1.366, 6.269, 16.817], [5.967, 3.738, 20.235], [6.16, 9.274, 22.408], [9.659, 9.277, 22.397], [1.067, 10.211, 19.65], [2.996, 5.267, 17.98], [4.195, 2.489, 14.37], [4.411, 6.607, 23.507], [2.654, 7.906, 23.878], [9.653, 2.657, 23.889], [7.906, 7.862, 21.918], [4.14, 7.934, 19.692], [4.503, 8.837, 17.852], [9.661, 5.468, 23.93], [4.41, 5.136, 22.117], [5.654, 5.242, 14.017], [9.661, 7.908, 23.868], [4.207, 9.622, 15.851], [4.407, 2.609, 21.927], [2.659, 9.274, 22.403], [10.46, 1.604, 16.028], [7.817, 6.218, 19.515], [1.168, 9.326, 17.896], [9.874, 9.167, 20.307], [8.922, 1.167, 17.612], [9.662, 0.213, 23.928], [6.16, 5.461, 23.931], [6.096, 8.826, 20.1], [1.449, 3.8, 17.919], [6.092, 10.311, 18.446], [2.656, 0.211, 23.931], [5.121, 0.855, 19.688], [7.91, 5.14, 22.115], [0.912, 7.862, 21.914], [6.157, 2.654, 23.882], [9.658, 4.025, 22.412], [4.189, 3.412, 17.994], [10.259, 8.041, 15.434], [1.607, 4.328, 14.898], [8.72, 8.172, 16.643], [2.74, 9.25, 20.303], [2.675, 4.024, 20.22], [0.334, 10.115, 15.119], [4.787, 6.273, 18.677], [2.323, 1.43, 19.776], [3.595, 4.935, 14.142], [6.751, 4.99, 16.836], [7.785, 4.25, 19.196], [7.66, 4.991, 14.582], [7.076, 8.691, 13.793], [4.077, 5.52, 16.301], [5.157, 0.003, 14.192], [2.327, 6.94, 19.022], [2.867, 5.881, 11.699], [7.188, 2.954, 15.048], [5.278, 8.043, 15.336], [7.048, 1.881, 17.874], [0.932, 7.552, 17.976], [5.126, 0.602, 16.772], [9.693, 4.994, 15.344], [5.612, 2.84, 16.374]]}, "structure_after_r2SCAN": {"cell_angstrom": [10.5, 10.5, 29.0], "elements": "O Si O O O Si Si Si Si O O Si O O Si O O Si O O O Si O O O O O Si Si Si O O O O O Si O Si O Si O O O Si Si O O O Si Si O O Si O Si O O O O O O Si O O Si O O O O O O Si Hf O O Hf O Hf O Hf O O Hf O Hf O O O O O Hf Hf Hf O O Hf O O O Hf O Hf O Hf O O O O Hf Hf Hf Hf O Hf O O O Hf O O O O O Hf O Hf O O O O Hf O O O O Hf O O O O O Hf O O O Al O O Ce O O Ce O Ce Ce Ce O O O O O O O Al O O Ce", "tags": "00010110100001111010110111100011010001011100000110011110100001100101011122221121112222111111222122112222111122111222211221212211111221112122221111111111111111111111111", "positions_angstrom": [[9.705, 2.914, 5.143], [5.353, 4.503, 6.554], [2.316, 9.972, 5.668], [6.188, 3.534, 10.399], [0.91, 6.389, 7.484], [9.287, 6.3, 11.84], [4.535, 1.252, 13.278], [0.956, 6.766, 5.884], [2.904, 7.432, 11.042], [6.154, 0.969, 7.749], [7.594, 1.298, 5.581], [10.492, 2.656, 8.293], [0.578, 3.699, 7.198], [7.041, 8.517, 9.856], [4.911, 2.619, 10.781], [1.749, 7.325, 9.891], [2.106, 10.271, 10.176], [9.18, 1.547, 5.92], [5.206, 10.138, 9.983], [6.654, 5.392, 6.175], [2.69, 6.824, 14.116], [2.212, 10.163, 11.799], [1.204, 1.643, 8.671], [0.731, 10.458, 12.459], [9.109, 6.81, 10.279], [5.441, 1.736, 12.004], [9.119, 4.617, 11.827], [7.882, 5.614, 7.18], [3.874, 9.891, 6.204], [2.011, 6.292, 8.669], [10.642, 6.609, 12.626], [6.535, 6.089, 9.944], [5.508, 2.968, 6.037], [4.343, 7.699, 10.352], [10.183, 0.298, 5.57], [0.75, 9.684, 6.133], [4.953, 0.424, 5.502], [7.726, 7.128, 9.478], [9.308, 1.839, 7.518], [2.428, 4.496, 10.903], [10.052, 0.03, 10.099], [3.679, 3.559, 11.287], [0.666, 5.363, 5.061], [6.073, 1.426, 6.184], [3.725, 6.947, 6.367], [9.153, 5.271, 6.335], [5.13, 4.514, 8.175], [2.188, 4.817, 9.333], [10.061, 3.43, 11.223], [10.303, 4.247, 5.877], [4.221, 5.457, 5.909], [9.919, 3.37, 9.612], [0.897, 0.098, 9.136], [8.698, 10.059, 12.555], [6.332, 4.642, 9.27], [3.804, 10.355, 7.769], [9.674, 1.992, 11.853], [2.442, 7.147, 5.431], [4.506, 8.368, 6.13], [0.769, 9.697, 7.766], [0.193, 8.203, 5.667], [5.599, 8.709, 10.583], [5.81, 8.702, 12.162], [7.91, 7.113, 7.83], [4.909, 0.551, 8.718], [2.59, 8.615, 12.084], [7.689, 4.542, 8.401], [4.368, 1.899, 9.442], [3.37, 6.848, 7.963], [1.117, 3.818, 11.543], [8.011, 6.832, 12.678], [9.789, 0.354, 11.701], [1.031, 6.758, 23.234], [1.023, 2.756, 21.666], [1.031, 5.281, 21.85], [4.529, 1.504, 23.246], [9.883, 4.097, 20.002], [5.931, 6.783, 16.769], [2.781, 5.607, 23.666], [1.046, 3.059, 19.507], [8.903, 10.026, 16.03], [8.195, 10.309, 18.6], [6.278, 4.167, 22.14], [6.281, 0.356, 23.673], [1.027, 1.501, 23.246], [8.027, 10.534, 21.852], [3.185, 0.718, 12.487], [10.473, 1.392, 18.818], [9.319, 3.339, 17.35], [9.734, 7.655, 17.889], [0.363, 3.6, 16.105], [4.331, 2.629, 19.613], [8.03, 6.757, 23.237], [4.526, 8.004, 21.659], [1.029, 10.536, 21.845], [8.275, 8.292, 19.414], [2.778, 2.798, 23.621], [8.024, 2.757, 21.661], [2.485, 9.956, 15.032], [0.857, 6.388, 14.601], [6.282, 8.047, 23.614], [8.028, 1.505, 23.245], [4.53, 10.532, 21.858], [2.779, 4.165, 22.145], [7.231, 8.297, 17.478], [7.821, 7.236, 15.302], [1.451, 6.327, 16.641], [6.071, 3.84, 19.969], [6.279, 9.419, 22.142], [9.778, 9.422, 22.131], [1.18, 10.303, 19.4], [3.086, 5.325, 17.823], [4.264, 2.512, 14.266], [4.53, 6.752, 23.241], [2.773, 8.05, 23.612], [9.772, 2.801, 23.622], [8.025, 8.007, 21.652], [4.244, 8.009, 19.5], [4.597, 8.894, 17.651], [9.78, 5.612, 23.664], [4.528, 5.281, 21.851], [5.78, 5.321, 13.83], [9.78, 8.052, 23.602], [4.298, 9.619, 15.704], [4.526, 2.753, 21.661], [2.778, 9.418, 22.137], [10.595, 1.63, 15.829], [7.8, 6.334, 19.212], [1.236, 9.399, 17.625], [10.001, 9.274, 20.041], [9.031, 1.22, 17.396], [9.78, 0.357, 23.662], [6.279, 5.605, 23.665], [6.208, 8.929, 19.861], [1.559, 3.849, 17.663], [6.206, 10.379, 18.223], [2.774, 0.355, 23.665], [5.274, 0.961, 19.458], [8.029, 5.284, 21.849], [1.031, 8.006, 21.648], [6.276, 2.798, 23.616], [9.777, 4.169, 22.145], [4.31, 3.482, 17.756], [10.346, 8.072, 15.25], [1.724, 4.396, 14.696], [8.821, 8.214, 16.466], [2.858, 9.366, 20.028], [2.791, 4.161, 19.923], [0.464, 10.124, 15.033], [4.888, 6.336, 18.502], [2.446, 1.536, 19.523], [3.717, 5.015, 14.013], [6.852, 5.002, 16.621], [7.908, 4.331, 19.013], [7.765, 5.006, 14.387], [7.155, 8.697, 13.703], [4.191, 5.612, 16.133], [5.237, 0.015, 14.049], [2.423, 7.026, 18.827], [2.904, 5.889, 11.645], [7.288, 2.973, 14.812], [5.429, 8.075, 15.173], [7.156, 1.899, 17.618], [1.028, 7.614, 17.796], [5.199, 0.64, 16.562], [9.809, 5.014, 15.086], [5.724, 2.852, 16.186]]}, "run_times": ["melt and quench of 2 cells with the learned potential PET-MAD, 64 runs (167 atoms): 2,063 to 5,557 s each on 4 vCPUs (AMD EPYC, Intel Xeon).", "r²SCAN relaxation, 128 runs (167 atoms): 404 to 10,695 s each on 16 vCPUs (AMD EPYC, Intel Xeon).", "HSE06 single point, 3 runs (167 atoms): 471 to 1,102 s each on 16 vCPUs (AMD EPYC, Intel Xeon)."]}